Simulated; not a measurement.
{"formula": "Ho4Ni2InGe4", "space_group": "C2/m", "property": "Bader charges", "method": {"name": "r²SCAN, with Bader's analysis of the density", "program": "our DFT code", "known_error": "In our tests on ten compounds of lanthanides with 4f in the core, our DFT code's charge on the lanthanide was 0.03 to 0.08 e higher than VASP's, and no other element's differed by more."}, "notes": ["Sites are numbered by element in the order of the structure's list, and are given only where an element's atoms differ by 0.05 e or more.", "A Bader charge is not an oxidation state: in a salt it's usually smaller, and in an alloy it also counts how the atoms share the space.", "Our own script averages the atoms' charges, and gives any maximum of the density on a bond between two like atoms of a non-metal or metalloid to those atoms.", "Electrons between the atoms, as in an electride, count as an atom's unless the density has a maximum there.", "The remaining notes are on the crystal's structure and ground state.", "Ho is calculated as trivalent, with its 4f electrons held in the core, so their moment and levels are left out. Its PAW file is pslibrary's, regenerated with an added f projector that was set by agreement with VASP."], "values": {"mean_charges_e": {"Ho": 1.5, "Ni": -0.57, "In": -0.51, "Ge": -1.09}, "charges_of_unlike_sites_e": {"Ge1": -1.13, "Ge2": -1.05}, "mean_basin_volumes_Å3": {"Ho": 16.6, "Ni": 15.3, "In": 27.1, "Ge": 22.3}}, "structure": {"cell": {"a": 15.366, "b": 4.201, "c": 6.98, "beta": 108.72}, "sites": [["Ho", "4i", 0.3444, 0, 0.0618], ["Ho", "4i", 0.407, 0, 0.6074], ["Ni", "4i", 0.2158, 0, 0.6485], ["In", "2a", 0, 0, 0], ["Ge", "4i", 0.0646, 0, 0.6627], ["Ge", "4i", 0.2048, 0, 0.2749]], "relaxed_in": "r²SCAN", "starting_structure": "a measured one from the Crystallography Open Database"}, "ground_state": {"method": "r²SCAN", "program": "our DFT code", "energy_above_hull_meV_per_atom": 0, "magnetic_order_without_4f_moments": "none"}, "run_times": {"this_property": ["Our DFT code, r²SCAN single point with Bader charges (11 atoms, 432 k-points): 23 s on 16 vCPUs (AMD EPYC)."]}}